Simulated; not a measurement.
{"formula": "C36H26Cl2N2O8", "space_group": "P-1", "property": "effective masses", "method": {"name": "r²SCAN+rVV10 without spin–orbit coupling or phonons, as the bare bands' conductivity masses, averaged over each edge's carriers at 300 K", "program": "The DFT code and BoltzTraP2 26.3.1"}, "notes": ["A carrier's mass is the harmonic mean over directions.", "The distance to the next band is the least at one k-point, among the states within 0.1 eV of the edge.", "A density-of-states mass gives the effective density of states at 300 K, and can lie under the conductivity mass where a band isn't parabolic.", "Values are capped at 50 mₑ. A heavier mass is only rough, and the interpolation's noise can make it far too light.", "Coordinates of k are in the reciprocal axes of the conventional cell.", "The remaining notes are on the crystal's structure and ground state.", "In a crystal of molecules, the gap in r²SCAN+rVV10 was typically 35 to 45% narrower than by G₀W₀ in our tests."], "caution": "The crystal's structure or ground state is in some doubt; see the notes after the results.", "structure": {"cell": {"a": 7.457, "b": 10.586, "c": 11.125, "alpha": 115.91, "beta": 91.58, "gamma": 110.35}, "sites": [["C", "2i", 0.0539, 0.068, 0.3041], ["C", "2i", -0.0055, 0.8644, 0.7657], ["C", "2i", 0.0508, 0.4351, 0.5761], ["C", "2i", 0.0804, 0.3539, 0.6531], ["C", "2i", 0.1424, 0.6109, 0.4844], ["C", "2i", 0.1382, 0.9541, 0.8875], ["C", "2i", 0.1982, 0.5498, 0.5601], ["C", "2i", 0.1721, 0.1741, 0.8604], ["C", "2i", 0.19, 0.8805, 0.9578], ["C", "2i", 0.2239, 0.1135, 0.9356], ["C", "2i", 0.2822, 0.731, 0.1153], ["C", "2i", 0.3136, 0.956, 0.0806], ["C", "2i", 0.3421, 0.6783, 0.1961], ["C", "2i", 0.3658, 0.8887, 0.1576], ["C", "2i", 0.4155, 0.6178, 0.6171], ["C", "2i", 0.4851, 0.7743, 0.3163], ["C", "2i", 0.5058, 0.9867, 0.2806], ["C", "2i", 0.4334, 0.0696, 0.6419], ["H", "2i", 0.0818, 0.2583, 0.2742], ["H", "2i", 0.0034, 0.1366, 0.688], ["H", "2i", 0.1657, 0.1325, 0.3968], ["H", "2i", 0.1207, 0.756, 0.9054], ["H", "2i", 0.1718, 0.6504, 0.0219], ["H", "2i", 0.255, 0.6986, 0.4716], ["H", "2i", 0.2356, 0.2943, 0.888], ["H", "2i", 0.3617, 0.5489, 0.7544], ["H", "2i", 0.333, 0.1905, 0.03], ["H", "2i", 0.3823, 0.0804, 0.131], ["H", "2i", 0.3213, -0.0087, 0.5491], ["H", "2i", 0.4314, 0.8916, 0.6861], ["H", "2i", 0.5281, 0.7271, 0.3754], ["O", "2i", -0.0364, 0.2168, 0.607], ["O", "2i", 0.2146, 0.427, 0.7599], ["O", "2i", 0.4743, 0.6244, 0.7326], ["O", "2i", 0.5316, 0.6747, 0.5612], ["N", "2i", 0.0366, 0.0834, 0.7431], ["Cl", "2i", 0.2326, 0.4842, 0.1477]], "relaxed_in": "r²SCAN+rVV10", "starting_structure": "a measured one from the Crystallography Open Database"}, "values": {"electron_mass_mₑ": 12, "electron_masses_by_direction_mₑ": {"at 11° from a": 6.1, "at 12° from c": 13, "at 7° from the normal to the ac plane": "over 50"}, "electron_density_of_states_mass_mₑ": 7.1, "effective_density_of_conduction_states_at_300_K_per_cm3": 4.8e+20, "conduction_bottom_at": "zone-boundary point k = (0.5, −0.5, 0)", "distance_to_the_next_conduction_band_eV": 0.03, "hole_mass_mₑ": 3.0, "hole_masses_by_direction_mₑ": {"at 2° from a": 1.1, "at 12° from [11−1]": 16, "at 22° from [111]": 46}, "hole_density_of_states_mass_mₑ": 4.4, "effective_density_of_valence_states_at_300_K_per_cm3": 2.3e+20, "valence_top_at": "zone-boundary point k = (0.5, 0, −0.5)", "distance_to_the_next_valence_band_eV": 0.53}, "ground_state": {"method": "r²SCAN+rVV10", "program": "dft", "energy_above_hull_meV_per_atom": 240, "magnetic_order": "none"}, "notes_on_the_results": {"notes": ["Electrons, whose edge lies at the zone-boundary point k = (0.5, −0.5, 0): 6.10 mₑ at 11° from a, 12.8 at 12° from c and 70 at 7° from the normal to the ac plane, with a harmonic mean of 11.7. Their density-of-states mass, with all bands and valleys, is 7.11 mₑ. At the edge's own wavevector, the next band lies 0.23 eV higher. Among the states within 0.1 eV of the edge, that vertical distance falls to about 0.03 eV.", "The remaining notes are on the crystal's structure and ground state.", "The crystal's relaxation moved far from the starting structure.", "Its volume ends 6% smaller than in the measured structure from which it began. The calculation leaves out thermal and zero-point expansion."], "on_the_method": {"known_error": "We have no test on crystals of molecules or on bands as narrow as its electrons' and holes', whose masses depend strongly on the functional, and whose real carriers often hop as small polarons."}}, "run_times": {"this_property": ["r²SCAN+rVV10 single point with band energies, 5 runs (74 atoms, 18 k-points): from 24 s (bands at 42 k-points) to 2.5 min (bands at 320 k-points) on 16 vCPUs, summing to 6.7 min.", "BoltzTraP2, band interpolation and Boltzmann transport (74 atoms, 5 bands, 555 irreducible k-points): 4 s on 4 vCPUs (AMD EPYC).", "Together these used 1.8 vCPU-hours."]}}